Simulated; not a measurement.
{"formula": "WMnB", "space_group": "Pmma", "property": "relaxed structure and formation energy", "method": {"name": "r²SCAN", "program": "our DFT code", "known_error": "On magnetic metals in our tests, it missed measured formation enthalpies by 0.08 eV per atom and volumes by 2% on average. Its competing phases and elements may have used any of our builds. Put on one zero, their energies agreed within 0.13 meV per atom in nine of ten, but about one magnetic run in fifty ended in another state."}, "notes": ["A learned potential took the relaxation's first steps, and DFT finished it. No distortion of lower symmetry was looked for, except any that an order of spins or orbitals brings, so the crystal may be unstable against one.", "The values with spin–orbit coupling rest on a further run, with no atom moved and the spins started along c. All the others leave it out. In our tests on six compounds, our DFT code and VASP differed by 0.01 eV per atom on average in the coupling's effect on the formation energy.", "The hull is built from a list of measured and predicted phases of these elements, in the same method. Most of those were relaxed by a learned potential and then loosely by DFT, which in a few left the potential's cell as it was.", "In our tests the cohesive energies of 22 transition metals missed by 0.4 eV per atom on average, and a compound carries its elements' errors in proportion.", "The states at the Fermi level are averaged over about 0.1 eV.", "A label such as W1 counts that element's sites, in the structure's order.", "The formation energy is relative to bcc W, antiferromagnetic δ-Mn (lower in r²SCAN than its usual form) and α-rhombohedral B.", "A non-collinear magnetic order, of which none was calculated, may be lower.", "r²SCAN can give a metal moments that are too large, or that the real one lacks, and can choose the wrong order."], "structure": {"cell": {"a": 10.226, "b": 3.14, "c": 5.962}, "sites": [["W", "2e", 0.25, 0, 0.1452], ["W", "4i", 0.0454, 0, 0.7668], ["Mn", "2f", 0.25, 0.5, 0.7977], ["Mn", "4j", 0.1251, 0.5, 0.4297], ["B", "2e", 0.25, 0, 0.5515], ["B", "4j", 0.0876, 0.5, 0.0531]], "relaxed_in": "r²SCAN", "before_relaxation": {"source": "a calculated one from the Alexandria database", "space_group": "Pmma", "cell": {"a": 10.34, "b": 3.069, "c": 6.005}, "sites": [["W", "2e", 0.25, 0, 0.1475], ["W", "4i", 0.0456, 0, 0.7698], ["Mn", "2f", 0.25, 0.5, 0.7964], ["Mn", "4j", 0.1245, 0.5, 0.4299], ["B", "2e", 0.25, 0, 0.5538], ["B", "4j", 0.0881, 0.5, 0.0523]]}}, "values": {"formation_energy_eV_per_atom": -0.312, "energy_above_hull_meV_per_atom": 47, "cohesive_energy_eV_per_atom": 6.11, "band_gap_eV": 0.0, "states_at_fermi_level_per_eV_per_atom": 0.44, "unenhanced_sommerfeld_coefficient_mJ_per_K2_per_mol_of_atoms": 1.05, "density_g_per_cm3": 12.99, "volume_Å3_per_atom": 10.63, "magnetic_order": "antiferromagnetic", "kind_of_order_is_decided_in_this_method": true, "net_moment_μB_per_formula_unit": 0.0, "formation_energy_with_spin_orbit_eV_per_atom": -0.299, "band_gap_with_spin_orbit_eV": 0.0, "states_at_fermi_level_with_spin_orbit_per_eV_per_atom": 0.45, "dimensions_of_bonding": 3, "is_polar": false, "nearest_neighbours_Å": {"B–B": 1.9, "Mn–B": 2.15, "W–B": 2.34}, "neighbours": {"W1": "5 B (4 at 2.35 and 1 at 2.42 Å), 6 Mn (2 at 2.60 and 4 at 2.64 Å) and 6 W (2 at 3.07, 2 at 3.08 and 2 at 3.14 Å)", "W2": "5 B (2 at 2.34, 2 at 2.36 and 1 at 2.45 Å), 6 Mn (4 at 2.62 and 2 at 2.68 Å) and 6 W at 2.93 to 3.31 Å", "Mn1": "4 B (2 at 2.15 and 2 at 2.25 Å), 2 Mn at 2.54 Å and 6 W (2 at 2.60 and 4 at 2.62 Å) [MnB₄ tetrahedron, angles 94 to 117°]", "Mn2": "3 B (2 at 2.15 and 1 at 2.28 Å), 3 Mn (1 at 2.54, 1 at 2.56 and 1 at 2.69 Å) and 6 W (2 at 2.62, 2 at 2.64 and 2 at 2.68 Å)", "B1": "6 Mn at 2.15 Å and 3 W (1 at 2.42 and 2 at 2.45 Å) [BMn₆W₃ tricapped trigonal prism]", "B2": "1 B at 1.90 Å, 2 Mn at 2.25 and 2.28 Å and 6 W (2 at 2.34, 2 at 2.35 and 2 at 2.36 Å)"}, "lowest_mixture_of_other_formulas": [{"formula": "W2MnB2", "space_group": "P4/mbm", "share_of_atoms": 0.833, "formation_energy_eV_per_atom": -0.431, "structure_is_from": "the Materials Project"}, {"formula": "Mn", "share_of_atoms": 0.167}], "energy_above_that_mixture_meV_per_atom": 47}, "notes_on_the_results": {"notes": ["Another structure of this formula, one built by analogy with a form of WFeB, in space group Pnma, lies 42 meV per atom below the crystal. That structure has a formation energy of −0.355 eV per atom and 10.6 Å³ per atom, and is listed with 12 atoms in its primitive cell. On its own mesh of k-points, that structure's gap is zero in r²SCAN."]}, "run_times": {"relaxation_and_ground_state": ["The learned potential PET-OMat, first guess at the structure, which DFT may not use (18 atoms): 13 s on 4 vCPUs (AMD EPYC).", "Our DFT code, r²SCAN single point (18 atoms, 60 k-points, spin-polarised): 11 min on 4 vCPUs (Intel Xeon).", "Our DFT code, r²SCAN relaxation, 9 runs (spin-polarised): from 14 s (18 atoms, 210 k-points, 7 steps) to 2.1 min (36 atoms, 96 k-points, 8 steps) on 16 vCPUs, summing to 7.6 min.", "Our DFT code, r²SCAN single point, 2 runs (18 atoms): 10 s (180 k-points, light settings) and 28 s (60 k-points, spin-polarised) on 4 vCPUs (Intel Xeon).", "Our DFT code, r²SCAN single point, 41 runs (spin-polarised): from 5 s (18 atoms, 180 k-points, light settings) to 62 s (18 atoms, 448 k-points) on 16 vCPUs, summing to 15 min.", "Our DFT code, r²SCAN single point with band energies (18 atoms, 480 k-points, bands at 234 k-points, spin-polarised): 57 s on 16 vCPUs (AMD EPYC).", "Our DFT code, r²SCAN single point with density of states (18 atoms, 135 k-points, 1,080-point k-mesh for the density of states, spin-polarised): 53 s on 16 vCPUs (Intel Xeon).", "Our DFT code, r²SCAN+SOC single point with density of states (18 atoms, 135 k-points, 1,080-point k-mesh for the density of states): 1.8 min on 16 vCPUs (AMD EPYC).", "Together these used 7.8 vCPU-hours."]}}